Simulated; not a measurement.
{"pair": "Be–F", "atomic_numbers": [4, 9], "series": ["Short-range repulsion between Be and another atom", "Short-range repulsion between F and another atom"], "about": "The energy of two neutral atoms as they're pushed together, over that of the separate atoms in the same method. It sets how an ion scatters and slows in plasma etching, sputtering and implantation. Each value is that of the lowest electronic state found with the nuclei at rest. A real collision can be too fast to stay in that state, and can eject electrons, and in a solid the neighbours change the last few eV.", "method": "All-electron calculations in PySCF, spin-unrestricted, with scalar relativity (spin-free X2C), Gaussian nuclei, density fitting and no spin–orbit coupling. The basis is Dyall's uncontracted all-electron triple-zeta one, to which we added even-tempered diffuse functions, and d and f functions in its gaps. It has no counterpoise correction. Of the functionals, r²SCAN is the main one, and only ωB97M-V has a term for dispersion.", "search": "At each distance r²SCAN searched the spins and the numbers of filled σ, π, δ and φ orbitals, in the like double-zeta basis, with real orbitals and the symmetry C2v. It moved one electron at a time, tried the neighbouring distances' configurations and orbitals, and tried opposite spins on the two atoms. The other methods ranked up to twelve of its configurations within 2 eV of its lowest, in that basis. Its own lowest few and each of theirs were then run in the triple-zeta basis, where each method gives its lowest. They all start from r²SCAN's orbitals, so they can miss a state that it puts higher or lacks, as where Hartree–Fock would part the two spins further, or slide into another of the same symmetry. No solution's stability was tested, so one may be a saddle point, and too high. For each free atom, up to eight within 2 eV were run in every method. A d-block atom was also run from every high-spin filling of its s and d orbitals, and of their hybrids. Under about 100 eV, Hartree–Fock then made a like search of its own for the pair, and gives the lower of its two results. MP2 and CCSD(T) weren't run on that search's states.", "correlated_methods": "CCSD(T) is unrestricted MP2 in the triple-zeta basis, plus the difference between CCSD(T) and MP2 in the double-zeta one, without its highest empty orbitals. For the pair it's the lowest over the configurations that are lowest in r²SCAN, ωB97M-V or MP2. A run with an amplitude over 0.6 has broken down, and isn't counted, for the pair or for an atom. CCSD(T) also needs the same Hartree–Fock determinant in both bases. So under 100 eV it isn't given where a jump in the difference between their MP2 correlation energies suggests otherwise, as at about 0.2% of points. MP2 and CCSD(T) correlate all 13 electrons.", "formulas": "ZBL, Kr–C and Molière aren't calculations of this pair. They're the general screened Coulomb formulas that simulators of sputtering and implantation use, with the last two on Firsov's screening length, as in SDTrimSP's manual (Mutzke et al., report IPP 2019-02).", "numerical_checks": "A sample of 89 pairs was searched again, about twice as widely. Atoms with open d shells are the hardest to search, and there is one such atom in 39 of those pairs, and two in 14. Of the sample's 1845 distances, the second search was over 0.05 eV lower at 5 (at worst by 0.08 eV, for Mg–La at 2.2 Å, or 4% of its energy of 2.11 eV), and the first at 4 (at worst by 0.12 eV, for Br–Zr at 2 Å, or 7.1% of its energy of -1.67 eV). At 24 test geometries of 12 pairs, a much finer grid, exact integrals on the same density, and dropping fewer nearly dependent functions each moved r²SCAN's repulsion by at most 0.004 eV, and at most 0.7%.", "lab_check": "This sort of pair hasn't been checked against measurements, which we have only for pairs of noble gases. Pairs of noble gases missed our check against 26 curves of 14 pairs, which were fitted to the scattering of fast beams between 1954 and 1974, and mostly come from one review (Leonas, Sov. Phys. Usp. 15, 266 (1973)). At the middles of those curves, from 0.4 to 78 eV, r²SCAN's closest approach is off by a mean 5.4% (the mark was 5%, the signed mean is +3.7% and the worst 13%), CCSD(T)'s by 5.4% and the ZBL formula's by 9.7%. In its changes between pairs, of a mean 0.61 Å, r²SCAN is off by 21% (the mark was a third), with the right sign in 219 of the 222 over 0.1 Å.", "free_atoms_in_r²SCAN": {"Be": {"spin": 0, "highest_filled_level_eV": -5.75}, "F": {"spin": 1, "highest_filled_level_eV": -10.77}}, "energies_eV": [{"distance_Å": 0.05, "r²SCAN": 7543.7, "LDA": 7544.3, "PBE0": 7544.3, "ωB97M-V": 7544.6, "Hartree–Fock": 7545.9, "MP2": 7544.3, "CCSD(T)": 7544.7, "ZBL": 7388.9, "Kr–C": 7752.4, "Molière": 7385.0}, {"distance_Å": 0.07, "r²SCAN": 4846.5, "LDA": 4845.6, "PBE0": 4847.3, "ωB97M-V": 4848.0, "Hartree–Fock": 4849.3, "MP2": 4847.7, "CCSD(T)": 4848.0, "ZBL": 4698.4, "Kr–C": 4982.9, "Molière": 4738.6}, {"distance_Å": 0.1, "r²SCAN": 2927.1, "LDA": 2925.1, "PBE0": 2928.1, "ωB97M-V": 2929.3, "Hartree–Fock": 2930.5, "MP2": 2928.8, "CCSD(T)": 2929.2, "ZBL": 2802.0, "Kr–C": 3007.8, "Molière": 2865.0}, {"distance_Å": 0.125, "r²SCAN": 2075.7, "LDA": 2073.4, "PBE0": 2076.5, "ωB97M-V": 2077.7, "Hartree–Fock": 2078.9, "MP2": 2077.3, "CCSD(T)": 2077.7, "ZBL": 1980.9, "Kr–C": 2144.5, "Molière": 2046.8}, {"distance_Å": 0.15, "r²SCAN": 1531.6, "LDA": 1529.1, "PBE0": 1532.1, "ωB97M-V": 1533.1, "Hartree–Fock": 1534.2, "MP2": 1532.7, "CCSD(T)": 1533.2, "ZBL": 1468.7, "Kr–C": 1603.2, "Molière": 1532.7}, {"distance_Å": 0.2, "r²SCAN": 899.4, "LDA": 897.1, "PBE0": 899.7, "ωB97M-V": 900.5, "Hartree–Fock": 901.0, "MP2": 899.9, "CCSD(T)": 900.3, "ZBL": 884.9, "Kr–C": 983.8, "Molière": 942.7}, {"distance_Å": 0.25, "r²SCAN": 568.6, "LDA": 566.1, "PBE0": 568.6, "ωB97M-V": 569.3, "Hartree–Fock": 569.6, "MP2": 568.6, "CCSD(T)": 569.1, "ZBL": 577.0, "Kr–C": 655.2, "Molière": 629.8}, {"distance_Å": 0.3, "r²SCAN": 381.9, "LDA": 379.3, "PBE0": 381.7, "ωB97M-V": 382.4, "Hartree–Fock": 382.6, "MP2": 381.7, "CCSD(T)": 382.2, "ZBL": 396.2, "Kr–C": 460.5, "Molière": 445.4}, {"distance_Å": 0.35, "r²SCAN": 270.9, "LDA": 268.2, "PBE0": 270.6, "ωB97M-V": 271.2, "Hartree–Fock": 271.5, "MP2": 270.7, "CCSD(T)": 271.1, "ZBL": 282.5, "Kr–C": 336.2, "Molière": 328.4}, {"distance_Å": 0.4, "r²SCAN": 201.9, "LDA": 199.1, "PBE0": 201.5, "ωB97M-V": 202.2, "Hartree–Fock": 202.5, "MP2": 201.7, "CCSD(T)": 202.1, "ZBL": 207.2, "Kr–C": 252.5, "Molière": 250.1}, {"distance_Å": 0.45, "r²SCAN": 156.5, "LDA": 153.8, "PBE0": 156.3, "ωB97M-V": 156.9, "Hartree–Fock": 157.7, "MP2": 156.8, "CCSD(T)": 157.1, "ZBL": 155.6, "Kr–C": 193.8, "Molière": 195.4}, {"distance_Å": 0.5, "r²SCAN": 121.6, "LDA": 118.9, "PBE0": 121.5, "ωB97M-V": 121.9, "Hartree–Fock": 123.9, "MP2": 122.4, "CCSD(T)": 122.7, "ZBL": 119.1, "Kr–C": 151.4, "Molière": 155.8}, {"distance_Å": 0.6, "r²SCAN": 69.17, "LDA": 66.96, "PBE0": 69.22, "ωB97M-V": 69.56, "Hartree–Fock": 71.75, "MP2": 69.75, "CCSD(T)": 70.33, "ZBL": 73.07, "Kr–C": 96.18, "Molière": 103.6}, {"distance_Å": 0.7, "r²SCAN": 35.59, "LDA": 33.94, "PBE0": 35.6, "ωB97M-V": 35.9, "Hartree–Fock": 37.27, "MP2": 35.71, "CCSD(T)": 36.32, "ZBL": 47.07, "Kr–C": 63.76, "Molière": 72.04}, {"distance_Å": 0.8, "r²SCAN": 16.06, "LDA": 14.73, "PBE0": 16.12, "ωB97M-V": 16.4, "Hartree–Fock": 17.44, "MP2": 16.05, "CCSD(T)": 16.66, "ZBL": 31.47, "Kr–C": 43.67, "Molière": 51.6}, {"distance_Å": 0.9, "r²SCAN": 5.07, "LDA": 3.933, "PBE0": 5.175, "ωB97M-V": 5.446, "Hartree–Fock": 6.34, "MP2": 5.012, "CCSD(T)": 5.629, "ZBL": 21.65, "Kr–C": 30.71, "Molière": 37.75}, {"distance_Å": 1.0, "r²SCAN": -0.962, "LDA": -1.967, "PBE0": -0.819, "ωB97M-V": -0.555, "Hartree–Fock": 0.285, "MP2": -1.039, "CCSD(T)": -0.414, "ZBL": 15.25, "Kr–C": 22.08, "Molière": 28.06}, {"distance_Å": 1.1, "r²SCAN": -4.137, "LDA": -5.049, "PBE0": -3.964, "ωB97M-V": -3.708, "Hartree–Fock": -2.873, "MP2": -4.226, "CCSD(T)": -3.59, "ZBL": 10.94, "Kr–C": 16.17, "Molière": 21.1}], "closest_approach": {"about": "The turning point of a head-on collision with that energy in the centre-of-mass frame, by interpolating each method's energies.", "values": [{"energy_eV": 1, "distance_Å": {"r²SCAN": 0.96, "LDA": 0.942, "PBE0": 0.962, "ωB97M-V": 0.967, "Hartree–Fock": 0.984, "MP2": 0.959, "CCSD(T)": 0.97, "ZBL": 1.97, "Kr–C": 2.203, "Molière": 2.327}, "formulas'_errors_in_%_of_r²SCAN's_distance": {"ZBL": 105.2, "Kr–C": 129.5, "Molière": 142.3}, "of_the_methods_but_Hartree–Fock": {"spread_in_%_of_r²SCAN's_distance": 2.9, "against_ZBL": "all stop the atoms closer together"}}, {"energy_eV": 3, "distance_Å": {"r²SCAN": 0.928, "LDA": 0.912, "PBE0": 0.93, "ωB97M-V": 0.934, "Hartree–Fock": 0.947, "MP2": 0.927, "CCSD(T)": 0.936, "ZBL": 1.538, "Kr–C": 1.729, "Molière": 1.86}, "formulas'_errors_in_%_of_r²SCAN's_distance": {"ZBL": 65.7, "Kr–C": 86.3, "Molière": 100.4}, "of_the_methods_but_Hartree–Fock": {"spread_in_%_of_r²SCAN's_distance": 2.6, "against_ZBL": "all stop the atoms closer together"}}, {"energy_eV": 10, "distance_Å": {"r²SCAN": 0.848, "LDA": 0.837, "PBE0": 0.849, "ωB97M-V": 0.851, "Hartree–Fock": 0.86, "MP2": 0.847, "CCSD(T)": 0.853, "ZBL": 1.128, "Kr–C": 1.265, "Molière": 1.377}, "formulas'_errors_in_%_of_r²SCAN's_distance": {"ZBL": 33.1, "Kr–C": 49.2, "Molière": 62.5}, "of_the_methods_but_Hartree–Fock": {"spread_in_%_of_r²SCAN's_distance": 1.9, "against_ZBL": "all stop the atoms closer together"}}, {"energy_eV": 30, "distance_Å": {"r²SCAN": 0.723, "LDA": 0.717, "PBE0": 0.724, "ωB97M-V": 0.725, "Hartree–Fock": 0.731, "MP2": 0.724, "CCSD(T)": 0.727, "ZBL": 0.812, "Kr–C": 0.907, "Molière": 0.977}, "formulas'_errors_in_%_of_r²SCAN's_distance": {"ZBL": 12.3, "Kr–C": 25.4, "Molière": 35.0}, "of_the_methods_but_Hartree–Fock": {"spread_in_%_of_r²SCAN's_distance": 1.4, "against_ZBL": "all stop the atoms closer together"}}, {"energy_eV": 100, "distance_Å": {"r²SCAN": 0.536, "LDA": 0.531, "PBE0": 0.536, "ωB97M-V": 0.537, "Hartree–Fock": 0.541, "MP2": 0.537, "CCSD(T)": 0.538, "ZBL": 0.534, "Kr–C": 0.591, "Molière": 0.609}, "formulas'_errors_in_%_of_r²SCAN's_distance": {"ZBL": -0.3, "Kr–C": 10.3, "Molière": 13.7}, "of_the_methods_but_Hartree–Fock": {"spread_in_%_of_r²SCAN's_distance": 1.3, "against_ZBL": "they disagree on the sign"}}, {"energy_eV": 300, "distance_Å": {"r²SCAN": 0.3343, "LDA": 0.333, "PBE0": 0.3342, "ωB97M-V": 0.3345, "Hartree–Fock": 0.3346, "MP2": 0.3342, "CCSD(T)": 0.3344, "ZBL": 0.3408, "Kr–C": 0.3694, "Molière": 0.366}, "formulas'_errors_in_%_of_r²SCAN's_distance": {"ZBL": 1.9, "Kr–C": 10.5, "Molière": 9.5}, "of_the_methods_but_Hartree–Fock": {"spread_in_%_of_r²SCAN's_distance": 0.5, "against_ZBL": "all stop the atoms closer together"}}, {"energy_eV": 1000, "distance_Å": {"r²SCAN": 0.1893, "LDA": 0.1891, "PBE0": 0.1894, "ωB97M-V": 0.1894, "Hartree–Fock": 0.1895, "MP2": 0.1894, "CCSD(T)": 0.1894, "ZBL": 0.187, "Kr–C": 0.1982, "Molière": 0.1934}, "formulas'_errors_in_%_of_r²SCAN's_distance": {"ZBL": -1.2, "Kr–C": 4.7, "Molière": 2.1}, "of_the_methods_but_Hartree–Fock": {"spread_in_%_of_r²SCAN's_distance": 0.2, "against_ZBL": "all stop the atoms farther apart"}}, {"energy_eV": 3000, "distance_Å": {"r²SCAN": 0.0983, "LDA": 0.0983, "PBE0": 0.0984, "ωB97M-V": 0.0984, "Hartree–Fock": 0.0984, "MP2": 0.0984, "CCSD(T)": 0.0984, "ZBL": 0.0956, "Kr–C": 0.1002, "Molière": 0.0969}, "formulas'_errors_in_%_of_r²SCAN's_distance": {"ZBL": -2.8, "Kr–C": 1.9, "Molière": -1.5}, "of_the_methods_but_Hartree–Fock": {"spread_in_%_of_r²SCAN's_distance": 0.1, "against_ZBL": "all stop the atoms farther apart"}}]}, "momentum_transfer_cross_section": {"about": "The classical scattering integral of 1 − cos θ over the impact area, at that energy in the centre-of-mass frame, by our own quadrature. A calculated curve counts only where it's positive, so the pair's attraction is left out. The nuclear stopping is the energy that the moving atom loses to one at rest, integrated over the impact area, and so is that area times half its loss in a head-on collision. It's for the elements' mean masses, and leaves out electronic stopping.", "values": [{"energy_eV": 100, "area_Å²": {"r²SCAN": 1.15, "LDA": 1.13, "PBE0": 1.15, "ωB97M-V": 1.15, "Hartree–Fock": 1.17, "MP2": 1.15, "CCSD(T)": 1.16, "ZBL": 1.2, "Kr–C": 1.48, "Molière": 1.65}, "formulas'_errors_in_%_of_r²SCAN's_area": {"ZBL": 4.6, "Kr–C": 29.2, "Molière": 43.8}, "nuclear_stopping": {"Be on F": {"energy_in_the_laboratory_eV": 147, "eV_Å²": {"r²SCAN": 73.9, "ZBL": 77.2}}, "F on Be": {"energy_in_the_laboratory_eV": 311, "eV_Å²": {"r²SCAN": 156.0, "ZBL": 163.0}}}}, {"energy_eV": 300, "area_Å²": {"r²SCAN": 0.527, "LDA": 0.52, "PBE0": 0.526, "ωB97M-V": 0.528, "Hartree–Fock": 0.531, "MP2": 0.528, "CCSD(T)": 0.529, "ZBL": 0.522, "Kr–C": 0.627, "Molière": 0.642}, "formulas'_errors_in_%_of_r²SCAN's_area": {"ZBL": -0.9, "Kr–C": 19.0, "Molière": 21.8}, "nuclear_stopping": {"Be on F": {"energy_in_the_laboratory_eV": 442, "eV_Å²": {"r²SCAN": 102.0, "ZBL": 101.0}}, "F on Be": {"energy_in_the_laboratory_eV": 932, "eV_Å²": {"r²SCAN": 214.0, "ZBL": 212.0}}}}, {"energy_eV": 1000, "area_Å²": {"r²SCAN": 0.177, "LDA": 0.176, "PBE0": 0.177, "ωB97M-V": 0.177, "Hartree–Fock": 0.177, "MP2": 0.177, "CCSD(T)": 0.177, "ZBL": 0.176, "Kr–C": 0.203, "Molière": 0.196}, "formulas'_errors_in_%_of_r²SCAN's_area": {"ZBL": -0.3, "Kr–C": 14.6, "Molière": 10.9}, "nuclear_stopping": {"Be on F": {"energy_in_the_laboratory_eV": 1474, "eV_Å²": {"r²SCAN": 114.0, "ZBL": 113.0}}, "F on Be": {"energy_in_the_laboratory_eV": 3108, "eV_Å²": {"r²SCAN": 240.0, "ZBL": 239.0}}}}, {"energy_eV": 3000, "area_Å²": {"r²SCAN": 0.0559, "LDA": 0.0558, "PBE0": 0.0559, "ωB97M-V": 0.0559, "Hartree–Fock": 0.056, "MP2": 0.0559, "CCSD(T)": 0.0559, "ZBL": 0.0534, "Kr–C": 0.0597, "Molière": 0.0566}, "formulas'_errors_in_%_of_r²SCAN's_area": {"ZBL": -4.3, "Kr–C": 6.8, "Molière": 1.3}, "nuclear_stopping": {"Be on F": {"energy_in_the_laboratory_eV": 4423, "eV_Å²": {"r²SCAN": 108.0, "ZBL": 103.0}}, "F on Be": {"energy_in_the_laboratory_eV": 9324, "eV_Å²": {"r²SCAN": 227.0, "ZBL": 218.0}}}}]}, "electronic_states": {"about": "In r²SCAN. The screening is the energy as a share of the bare nuclei's repulsion. The spin is the excess of electrons with one spin over those with the other, or 2S. Where S² is well over S(S + 1), the determinant mixes several spin states, and its spin needn't be the true ground state's. Other methods' spins are given where their lowest configuration's differs. A dipole is positive if the second atom's end is. The next configuration's energy is over the lowest's, and is given only where one that was run lies within 1 eV. It has to differ in its numbers of σ, π, δ or φ electrons, or of doubly filled orbitals.", "values": [{"distance_Å": 0.05, "screening": 0.728, "electrons": "9 σ, 4 π", "spin": 1, "S²": 0.77, "highest_filled_level_eV": -4.08, "dipole_D": 0.02, "next_configuration_eV": 0.62, "starts_tried": 7}, {"distance_Å": 0.07, "screening": 0.654, "electrons": "9 σ, 4 π", "spin": 1, "S²": 0.77, "highest_filled_level_eV": -4.58, "dipole_D": 0.25, "starts_tried": 8}, {"distance_Å": 0.1, "screening": 0.565, "electrons": "9 σ, 4 π", "spin": 1, "S²": 0.76, "highest_filled_level_eV": -5.18, "dipole_D": 1.03, "starts_tried": 8}, {"distance_Å": 0.125, "screening": 0.501, "electrons": "9 σ, 4 π", "spin": 1, "S²": 0.75, "highest_filled_level_eV": -5.07, "dipole_D": 1.17, "starts_tried": 7}, {"distance_Å": 0.15, "screening": 0.443, "electrons": "9 σ, 4 π", "spin": 1, "S²": 0.75, "highest_filled_level_eV": -4.54, "dipole_D": 0.61, "starts_tried": 6}, {"distance_Å": 0.2, "screening": 0.347, "electrons": "9 σ, 4 π", "spin": 1, "S²": 0.75, "highest_filled_level_eV": -3.82, "dipole_D": -0.51, "starts_tried": 6}, {"distance_Å": 0.25, "screening": 0.274, "electrons": "9 σ, 4 π", "spin": 1, "S²": 0.75, "highest_filled_level_eV": -3.43, "dipole_D": -1.26, "starts_tried": 6}, {"distance_Å": 0.3, "screening": 0.221, "electrons": "9 σ, 4 π", "spin": 1, "S²": 0.75, "highest_filled_level_eV": -3.2, "dipole_D": -1.76, "starts_tried": 6}, {"distance_Å": 0.35, "screening": 0.183, "electrons": "9 σ, 4 π", "spin": 1, "S²": 0.75, "highest_filled_level_eV": -3.06, "dipole_D": -2.1, "starts_tried": 6}, {"distance_Å": 0.4, "screening": 0.156, "electrons": "9 σ, 4 π", "spin": 1, "S²": 0.75, "highest_filled_level_eV": -2.96, "dipole_D": -2.33, "starts_tried": 6}, {"distance_Å": 0.45, "screening": 0.136, "electrons": "9 σ, 4 π", "spin": 1, "S²": 0.75, "highest_filled_level_eV": -2.56, "dipole_D": -1.83, "starts_tried": 6}, {"distance_Å": 0.5, "screening": 0.117, "electrons": "9 σ, 4 π", "spin": 1, "S²": 0.75, "highest_filled_level_eV": -3.19, "dipole_D": 3.72, "starts_tried": 6}, {"distance_Å": 0.6, "screening": 0.0801, "electrons": "9 σ, 4 π", "spin": 1, "S²": 0.75, "highest_filled_level_eV": -3.79, "dipole_D": 1.69, "starts_tried": 5}, {"distance_Å": 0.7, "screening": 0.0481, "electrons": "9 σ, 4 π", "spin": 1, "S²": 0.75, "highest_filled_level_eV": -4.39, "dipole_D": 1.06, "starts_tried": 5}, {"distance_Å": 0.8, "screening": 0.0248, "electrons": "9 σ, 4 π", "spin": 1, "S²": 0.75, "highest_filled_level_eV": -4.65, "dipole_D": 0.77, "starts_tried": 5}, {"distance_Å": 0.9, "screening": 0.0088, "electrons": "9 σ, 4 π", "spin": 1, "S²": 0.75, "highest_filled_level_eV": -4.83, "dipole_D": 0.49, "starts_tried": 5}, {"distance_Å": 1.0, "screening": -0.00186, "electrons": "9 σ, 4 π", "spin": 1, "S²": 0.75, "highest_filled_level_eV": -4.99, "dipole_D": 0.19, "starts_tried": 5}, {"distance_Å": 1.1, "screening": -0.00878, "electrons": "9 σ, 4 π", "spin": 1, "S²": 0.75, "highest_filled_level_eV": -5.16, "dipole_D": -0.15, "starts_tried": 5}]}, "convergence_with_the_basis": [{"distance_Å": 0.1, "r²SCAN_eV": {"double_zeta": 2929.9, "triple_zeta": 2927.1, "quadruple_zeta": 2926.8}, "triple_over_quadruple_in_%": 0.0}, {"distance_Å": 0.35, "r²SCAN_eV": {"double_zeta": 273.2, "triple_zeta": 270.9, "quadruple_zeta": 270.8}, "triple_over_quadruple_in_%": 0.0}, {"distance_Å": 0.7, "r²SCAN_eV": {"double_zeta": 35.93, "triple_zeta": 35.59, "quadruple_zeta": 35.57}, "triple_over_quadruple_in_%": 0.1}, {"distance_Å": 0.9, "r²SCAN_eV": {"double_zeta": 5.279, "triple_zeta": 5.07, "quadruple_zeta": 5.059}, "triple_over_quadruple_in_%": 0.2}], "against_VASP": {"about": "How close VASP's PAW files can come. These are other runs than those above: r²SCAN without spin and with Fermi smearing of 0.3 eV, for the pair and its atoms, so that both codes treat spin and occupations alike. The values are free energies. VASP had its PBE-made files, a cubic box of 11 Å and the stated cutoff. Its error is against PySCF with all electrons, and includes those of its frozen cores, its overlapping spheres, its cutoff and its box, and that of PySCF's basis. The box's reached 3.5% in tests with Cs, at 3 eV. VASP's error is given as a percentage only where the all-electron repulsion is over 3 eV. A null is a run that didn't converge or finish, as VASP's may not where its spheres overlap far.", "values": [{"distance_Å": 0.4, "all_electrons_eV": 201.3, "VASP_eV": {"Be and F at 400 eV": 209.9, "Be_sv and F at 400 eV": 308.5, "Be_sv_GW and F_h_GW at 900 eV": 247.5}, "error_in_%": {"Be and F at 400 eV": 4.3, "Be_sv and F at 400 eV": 53.3, "Be_sv_GW and F_h_GW at 900 eV": 23.0}}, {"distance_Å": 0.45, "all_electrons_eV": 156.0, "VASP_eV": {"Be and F at 400 eV": 160.7, "Be_sv and F at 400 eV": 228.7, "Be_sv_GW and F_h_GW at 900 eV": 182.5}, "error_in_%": {"Be and F at 400 eV": 3.0, "Be_sv and F at 400 eV": 46.6, "Be_sv_GW and F_h_GW at 900 eV": 17.0}}, {"distance_Å": 0.5, "all_electrons_eV": 121.3, "VASP_eV": {"Be and F at 400 eV": 122.3, "Be_sv and F at 400 eV": 170.4, "Be_sv_GW and F_h_GW at 900 eV": 135.1}, "error_in_%": {"Be and F at 400 eV": 0.8, "Be_sv and F at 400 eV": 40.5, "Be_sv_GW and F_h_GW at 900 eV": 11.4}}, {"distance_Å": 0.6, "all_electrons_eV": 68.67, "VASP_eV": {"Be and F at 400 eV": 67.5, "Be_sv and F at 400 eV": 92.13, "Be_sv_GW and F_h_GW at 900 eV": 72.3}, "error_in_%": {"Be and F at 400 eV": -1.7, "Be_sv and F at 400 eV": 34.2, "Be_sv_GW and F_h_GW at 900 eV": 5.3}}, {"distance_Å": 0.7, "all_electrons_eV": 35.25, "VASP_eV": {"Be and F at 400 eV": 33.78, "Be_sv and F at 400 eV": 44.8, "Be_sv_GW and F_h_GW at 900 eV": 36.3}, "error_in_%": {"Be and F at 400 eV": -4.2, "Be_sv and F at 400 eV": 27.1, "Be_sv_GW and F_h_GW at 900 eV": 3.0}}, {"distance_Å": 0.8, "all_electrons_eV": 15.76, "VASP_eV": {"Be and F at 400 eV": 14.43, "Be_sv and F at 400 eV": 18.9, "Be_sv_GW and F_h_GW at 900 eV": 16.22}, "error_in_%": {"Be and F at 400 eV": -8.5, "Be_sv and F at 400 eV": 19.9, "Be_sv_GW and F_h_GW at 900 eV": 2.9}}, {"distance_Å": 0.9, "all_electrons_eV": 4.792, "VASP_eV": {"Be and F at 400 eV": 3.908, "Be_sv and F at 400 eV": 5.665, "Be_sv_GW and F_h_GW at 900 eV": 5.116}, "error_in_%": {"Be and F at 400 eV": -18.4, "Be_sv and F at 400 eV": 18.2, "Be_sv_GW and F_h_GW at 900 eV": 6.8}}, {"distance_Å": 1.0, "all_electrons_eV": -1.224, "VASP_eV": {"Be and F at 400 eV": -1.653, "Be_sv and F at 400 eV": -0.887, "Be_sv_GW and F_h_GW at 900 eV": -0.985}}, {"distance_Å": 1.1, "all_electrons_eV": -4.387, "VASP_eV": {"Be and F at 400 eV": -4.552, "Be_sv and F at 400 eV": -4.14, "Be_sv_GW and F_h_GW at 900 eV": -4.219}}, {"distance_Å": 1.2, "all_electrons_eV": -5.912, "VASP_eV": {"Be and F at 400 eV": -5.972, "Be_sv and F at 400 eV": -5.735, "Be_sv_GW and F_h_GW at 900 eV": -5.799}}, {"distance_Å": 1.3, "all_electrons_eV": -6.501, "VASP_eV": {"Be and F at 400 eV": -6.523, "Be_sv and F at 400 eV": -6.403, "Be_sv_GW and F_h_GW at 900 eV": -6.429}}, {"distance_Å": 1.4, "all_electrons_eV": -6.563, "VASP_eV": {"Be and F at 400 eV": -6.569, "Be_sv and F at 400 eV": -6.512, "Be_sv_GW and F_h_GW at 900 eV": -6.517}}, {"distance_Å": 1.5, "all_electrons_eV": -6.334, "VASP_eV": {"Be and F at 400 eV": -6.337, "Be_sv and F at 400 eV": -6.32, "Be_sv_GW and F_h_GW at 900 eV": -6.304}}, {"distance_Å": 1.6, "all_electrons_eV": -5.954, "VASP_eV": {"Be and F at 400 eV": -5.957, "Be_sv and F at 400 eV": -5.958, "Be_sv_GW and F_h_GW at 900 eV": -5.927}}]}, "run_times": ["a free atom's levels in PySCF, in r²SCAN and then Hartree–Fock, to choose its frozen core, 2 runs (1 atoms): 2 to 3 s each on 16 vCPUs (AMD EPYC).", "all-electron runs of a free atom in PySCF: a search of its configurations in r²SCAN, and then LDA, PBE0, ωB97M-V, Hartree–Fock, MP2 and CCSD(T), 2 runs (1 atoms): 5 to 8 s each on 16 vCPUs (AMD EPYC).", "all-electron runs of the pair at each distance in PySCF: a search of its configurations in r²SCAN, and then LDA, PBE0, ωB97M-V, Hartree–Fock, MP2 and CCSD(T) (2 atoms): 236 s on 16 vCPUs (AMD EPYC).", "a search of the pair's configurations, in all-electron Hartree–Fock in PySCF (2 atoms): 9 s on 16 vCPUs (AMD EPYC).", "all-electron r²SCAN single points without spin in PySCF, of the pair and its atoms (2 atoms): 24 s on 16 vCPUs (AMD EPYC)."]}